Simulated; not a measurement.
{"formula": "MnInVF6", "space_group": "C2", "property": "band gap and magnetic moments under pressure", "method": {"name": "r²SCAN+U (U = 1.7 eV on Mn and 1 eV on V), from cells of slightly less and more volume with the shape and atoms relaxed, at 0 K", "program": "dft", "known_error": "In our tests of r²SCAN on nine mostly stiff crystals without moments, the gap's dE/d ln V was on average 1.0 eV from the measured one and its dE/dP 7 meV per GPa, though a soft crystal's error per GPa can be many times that, and those tests say nothing of a magnet's slopes."}, "notes": ["The remaining notes are on the crystal's structure and ground state.", "In our tests on five chlorides and bromides, the gap in r²SCAN with a U was up to 1.5 eV too narrow. We have tested no fluoride, whose gap may be several eV too narrow.", "r²SCAN+U can choose the wrong magnetic order, or give one to a crystal that really has none.", "With a U, an order of the d orbitals can distort a crystal far more than it really does."], "caution": "Some of these results are doubtful; see the notes after them.", "values": {"gap_slope_with_pressure_meV_per_GPa": null, "gap_slope_with_log_volume_eV": null, "least_direct_gap_slope_with_log_volume_eV": null, "log_moment_slope_with_log_volume": 0.0, "hydrostatic_bulk_modulus_GPa": 29.1}, "structure": {"cell": {"a": 5.537, "b": 9.489, "c": 5.779, "beta": 90.11}, "sites": [["Mn", "2a", 0, 0, 0], ["In", "2b", 0, 0.6805, 0.5], ["V", "2a", 0, 0.3372, 0], ["F", "4c", 0.1251, 0.1809, 0.1823], ["F", "4c", 0.1704, 0.4703, 0.1881], ["F", "4c", 0.201, 0.8519, 0.1922]], "relaxed_in": "r²SCAN+U (U = 1.7 eV on Mn and 1 eV on V)", "starting_structure": "a calculated one from the Alexandria database"}, "ground_state": {"method": "r²SCAN+U", "program": "dft", "energy_above_hull_meV_per_atom": 53, "band_gap_eV": 1.6, "magnetic_order": "ferromagnetic", "kind_of_order_is_decided_in_this_method": false}, "notes_on_the_results": {"notes": ["With 2% less and more volume (steps of 0.02 in ln V), and the shape and atoms relaxed, in the same magnetic order, the pressure changes by +0.60 and −0.56 GPa, which is a bulk modulus of 29.1 GPa. Each 1% of volume changes a by 0.06%, b by 0.09% and c by 0.84%, and the angles too.", "The r²SCAN+U gap changes by −57 meV when squeezed and by +48 meV when stretched. Those make no single slope. The squeezed side alone gives a dE/d ln V of 2.86 eV and the stretched side 2.39, and neither counts as a result.", "The least direct gap changes by −57 meV when squeezed and by +48 meV when stretched. Those make no single slope. The squeezed side alone gives a dE/d ln V of 2.86 eV and the stretched side 2.39, and neither counts as a result.", "The integral of the spin density's size, which is 0.78 μB per atom, changes by 0.00% when squeezed and by 0.00% when stretched, so d ln m/d ln V is 0.00. The net moment doesn't change.", "The remaining notes are on the crystal's structure and ground state.", "The crystal's relaxation began in space group P312 with 9 atoms in the primitive cell, and didn't keep that symmetry.", "The magnetic order is undecided, since the lowest states are too close to rank with confidence.", "The gap depends on the order: in r²SCAN+U and on the same k-points, another state, with opposed spins and no net moment, has a gap that is 0.13 eV wider."]}, "run_times": {"this_property": ["r²SCAN+U relaxation in a fixed cell, 9 runs (9 atoms, 240 k-points, spin-polarised): from 17 s (1 step) to 1.9 min (6 steps) on 16 vCPUs (AMD EPYC), summing to 8.9 min.", "r²SCAN+U single point with band energies, 3 runs (9 atoms, 240 k-points, spin-polarised): from 17 s (bands at 47 k-points) to 23 s (bands at 46 k-points) on 16 vCPUs (AMD EPYC), summing to 61 s.", "Together these used 2.6 vCPU-hours."]}}